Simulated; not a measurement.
{"formula": "La3NpO8", "space_group": "Cmcm", "property": "Mössbauer parameters", "of": {"nucleus": "237Np"}, "method": {"name": "r²SCAN", "program": "dft", "known_error": "In our tests its isomer shifts missed 6 measured ones by 6 mm/s on average, of a range of 92."}, "notes": ["The parameters are for atoms at rest. They are calculated with harder PAW data than usual. Velocities are for the γ ray of 59.54 keV. The coupling is eQVzz, for the ground level's tabulated quadrupole moment Q of +3886 mb (Stone, IAEA, INDC(NDS)-0833, 2021).", "The isomer shift is against NpAl₂, from the density at the nucleus by a straight line that is fitted to the measured shifts of 6 sites. So few sites, of which only one is in a metal, make the known error itself unsure. The one of Np(VI) was missed by 16 mm/s when it was left out of the fit. We haven't compared this nucleus's calculated couplings with measured ones.", "Spin–orbit coupling is left out, which can move the gradients at and beside Np. In our tests it moved some heavy elements' by next to nothing, and Bi's in Bi₂Se₃ by over half.", "The remaining notes are on the crystal's structure and ground state.", "Where empty 5f levels set the gap, that in r²SCAN can be far narrower than a hybrid functional's, and we haven't tested it against measurement.", "With spin–orbit coupling a gap in r²SCAN is usually too narrow, so it needn't be nearer the real one than the gap without."], "structure": {"cell": {"a": 8.875, "b": 12.499, "c": 6.471}, "sites": [["La", "4c", 0, 0.1024, 0.25], ["La", "8g", 0.2182, 0.3922, 0.25], ["Np", "4c", 0, 0.6842, 0.25], ["O", "4c", 0, 0.5245, 0.25], ["O", "4c", 0, 0.8428, 0.25], ["O", "8e", 0.1622, 0, 0], ["O", "8f", 0, 0.3076, 0.0564], ["O", "8g", 0.2295, 0.6947, 0.25]], "relaxed_in": "r²SCAN", "starting_structure": "a guess, made by putting other elements into another crystal's structure, and relaxing or resizing it with learned potentials"}, "values": {"sites": {"Np": {"isomer_shift_mm_per_s": -85, "quadrupole_coupling_mm_per_s": -20.47, "Vzz_1e21_V_per_m2": -10.5, "asymmetry": 0.3, "Vzz_axis": "along a (towards a neighbouring O)"}}}, "ground_state": {"method": "r²SCAN", "program": "dft", "energy_above_hull_meV_per_atom": 29, "magnetic_order": "none"}, "run_times": {"this_property": ["r²SCAN single point with electric field gradients (24 atoms, 120 k-points, 800 eV cutoff): 31 s on 16 vCPUs (Intel Xeon)."]}}